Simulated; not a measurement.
{"formula": "RhAl", "space_group": "Pm-3m", "property": "surface energy and work function", "of": {"face": "(1 1 0)", "termination": "RhAl, with RhAl at 2.11 Å beneath it as cut"}, "method": {"name": "r²SCAN on a slab", "program": "dft", "known_error": "In our r²SCAN tests, work functions were 0.2 eV too low on average and up to 0.7 (37 faces of 16 crystals), and five elements' mean surface energies within 21% of measurement; compounds' are untested."}, "notes": ["The surface stress is rough: in our test on one face of a metal, it went from 0.8 to 1.9 N/m with the mesh and the thickness.", "The cut breaks 31.9 Rh–Al (2.58 Å), 16.0 Al–Al (2.98 Å) and 16.0 Rh–Rh (2.98 Å) bonds per nm², for the two new faces together.", "The slab is bare and stoichiometric. A learned potential (PET-OMat) chose its cut and starting positions, from which r²SCAN relaxed it. A reconstruction may have been missed, and no other thickness was tried."], "structure": {"cell": {"a": 2.978}, "sites": [["Rh", "1a", 0, 0, 0], ["Al", "1b", 0.5, 0.5, 0.5]], "relaxed_in": "r²SCAN", "starting_structure": "a calculated one from the Materials Project", "slab": {"atoms": 14, "thickness_A": 14.7, "surface_cell": {"a": 2.98, "b": 4.21, "gamma": 90.0}}}, "values": {"surface_energy_J_per_m2": 1.98, "work_function_eV": 4.93, "tensile_surface_stress_averaged_over_directions_N_per_m": 3.6, "outer_atoms_move_out_from_slab_middle_A": {"Rh": -0.09, "Al": 0.07}}, "ground_state": {"method": "r²SCAN", "program": "dft", "energy_above_hull_meV_per_atom": 0, "magnetic_order": "none"}, "run_times": {"this_property": ["The learned potential PET-OMat, screening and relaxations of candidate slabs, 3 runs (at most 112 atoms): from 20 s (1 face) to 48 s (7 faces) on 16 vCPUs, summing to 88 s.", "r²SCAN relaxation in a fixed cell, 5 runs (cell with vacuum): from 17 s (14 atoms, 117 k-points, 3 steps) to 73 s (36 atoms, 45 k-points, 3 steps) on 16 vCPUs, summing to 3.5 min.", "r²SCAN single point, 5 runs (cell with vacuum): from 14 s (18 atoms, 169 k-points) to 33 s (36 atoms, 104 k-points) on 16 vCPUs, summing to 96 s.", "r²SCAN single point, 4 runs: from 8 s (2 atoms, 6,422 k-points) to 24 s (4 atoms, 3,952 k-points) on 4 vCPUs (AMD EPYC), summing to 53 s.", "Together these used 1.8 vCPU-hours.", "These runs were for 5 cuts of its faces together."]}}